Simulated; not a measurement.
{"formula": "La2AgAuGe2", "space_group": "P3m1", "property": "phonon-limited electrical resistivity", "method": {"name": "An attempt at harmonic phonons and their coupling to the electrons by linear response in PBEsol, with spin–orbit coupling, and then at the Boltzmann equation, whose result our own script scales to the converged plasma energy", "program": "dft"}, "notes": ["Ag and Au are ordered here on sites with like surroundings, over which a real sample may mix them at random. The resistivity is the ordered model's. Scattering by disorder is left out, and can far outweigh the phonons', so the disordered alloy's may be many times higher.", "The DFT code relaxed the crystal again in PBEsol, where its volume is 4.1% smaller and its cell's proportions change by 3%. Linear response gave its harmonic phonons and their coupling to the electrons, with spin–orbit coupling, on a mesh that stands for a supercell 11 Å wide. The electrons' smearing of 0.4 eV, with which the phonons were calculated, can hide a weak charge-density wave. For the sums over the Fermi surface, the phonons and their coupling were interpolated onto a much denser mesh.", "The second relaxation has no spin–orbit coupling.", "It's in PBEsol since we don't run r²SCAN's linear response with spin–orbit coupling."], "caution": "Some of these results are doubtful; see the notes after them.", "values": {"resistivity_300K_microohm_cm": null}, "structure": {"cell": {"a": 4.524, "c": 8.123}, "sites": [["La", "1a", 0, 0, 0], ["La", "1a", 0, 0, 0.4976], ["Ag", "1b", "1/3", "2/3", 0.7378], ["Au", "1c", "2/3", "1/3", 0.238], ["Ge", "1b", "1/3", "2/3", 0.2759], ["Ge", "1c", "2/3", "1/3", 0.7729]], "relaxed_in": "r²SCAN", "starting_structure": "a calculated one from the Open Quantum Materials Database"}, "ground_state": {"method": "r²SCAN", "program": "dft", "energy_above_hull_meV_per_atom": 2, "magnetic_order": "none"}, "notes_on_the_results": {"notes": ["No value is given. It is a semimetal or a poor metal, with a plasma energy of 0.8 eV in PBEsol, whose few carriers depend too much on the functional and the mesh.", "The run's numbers follow all the same. They may be far off.", "By the Boltzmann equation, phonons give a perfect crystal 69.0 μΩ cm at 300 K, as the inverse of its mean conductivity. It is 52.4 in the plane of a and b, and 189 along c.", "Carriers, in PBEsol: a plasma energy of 0.84 eV, 0.12 states per eV per atom at the Fermi level, and a root mean square speed of 0.23 × 10⁶ m/s. The plasma energy is a root mean square over directions. It is 0.957 in the plane of a and b, and 0.533 along c.", "Scattering: λ = 0.14, and λ_tr = 0.13 with each collision counted by how much it turns the current. Half of λ_tr comes from phonons under 10.4 meV. The lifetime, by Drude's formula, is 101 fs.", "In μΩ cm, the resistivity is 1207 λ_tr over the square of the plasma energy in eV, times 0.98 for how fully 300 K excites the phonons, and times 0.32 for the rest: the current favours the states that scatter least, and the bands change within kT of the Fermi level. With only the temperature and the phonons' excitation changed, as in Ziman's formula, it rises by 0.346% per K at 300 K, and falls to 14.0 μΩ cm at 77 K, where that formula errs high. Half of the resistivity at 77 K comes from phonons under 9.8 meV.", "The mean free path, weighted by the current, is 75.9 nm. A square wire 8 nm wide along the best of three directions at right angles would have 328 μΩ cm, if its walls scatter every electron diffusely. Wires in other directions may differ: in our two tests on cubic metals, they gave up to 7% more in NiAl, and about twice as much in ReO₃.", "By Drude's formula, the resistivity is scaled from the plasma energy on the Fermi surface's mesh to the converged one. The mean free path isn't scaled, and its change with the mesh isn't given. With an eighth of the points on the mesh for the Fermi surface, the resistivity comes out within 1%, and changes by up to 3% along single directions, and the wire's differs by 1%. The density of states on the mesh for the Fermi surface is 7% above the converged one, so λ is probably about as much too high. The figure that is given for the states at the Fermi level is the converged one, and not the mesh's. The phonons' own mesh wasn't refined. The phonons were calculated directly at none of the wavevectors that would double the primitive cell, so an instability there could be missed."], "on_the_method": {"known_error": "In our tests on 16 heavy metals it gave 0.6 to 1.3 times the measured resistivities, and typically 0.85 times. Those runs had passed the checks that this one failed."}}, "run_times": {"this_property": ["PBEsol single point, 2 runs (6 atoms): 8 s (75 k-points) and 28 s (847 k-points) on 4 vCPUs (Intel Xeon).", "PBEsol relaxation (6 atoms, 320 k-points, 6 steps): 25 s on 4 vCPUs (Intel Xeon).", "PBEsol+SOC DFPT electron–phonon coupling with its ground state, Boltzmann resistivity and Eliashberg equations (6 atoms, 243 k-points, 9-point q-mesh, 4,608-point fine k- and q-mesh): 2.3 h on 60 vCPUs (Intel Xeon).", "Together these used 137 vCPU-hours."]}}